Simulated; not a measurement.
{"formula": "U3Pd3Sb4", "space_group": "I-43d", "property": "magnetic ground state among collinear orders", "method": {"name": "r²SCAN", "program": "dft", "known_error": "On compounds of Ce, Yb and the actinides in our tests, it told rightly whether a magnet has a net moment or is an antiferromagnet in 29 of 41, and gave moments to 30 of 43 that have no magnetic order. Its competing phases and elements may have used any of our builds. Put on one zero, their energies agreed within 0.13 meV per atom in nine of ten, but about one magnetic run in fifty ended in another state."}, "notes": ["The moments are spins alone, and a site's is that within a sphere whose radius is about 0.4 of its atom's shortest bond.", "The values with spin–orbit coupling rest on a further run, with no atom moved and the spins started along c. All the others leave it out. A small change in an actinide's spin doesn't show that the coupling matters little.", "A partly filled 5f shell has several states in r²SCAN, and a calculation can end in one that is up to 0.1 eV per atom above the lowest, with another gap and another ranking of the magnetic orders.", "The moments on uranium are the spins alone, without the orbital moment, which opposes the spin and is usually as large or larger. The real moments on uranium, and their order, may be quite different, or they may vanish.", "The ground state's band edges weren't searched for again with spin–orbit coupling, so its gap with that may be too wide. The ground state's two gaps alone don't show whether spin–orbit coupling has inverted the bands."], "caution": "Some of these results are doubtful; see the notes after them.", "structure": {"cell": {"a": 9.782}, "sites": [["U", "12a", 0.375, 0, 0.25], ["Pd", "12b", 0.875, 0, 0.25], ["Sb", "16c", 0.0845, 0.0845, 0.0845]], "relaxed_in": "r²SCAN", "starting_structure": "a calculated one from the Materials Project"}, "values": {"magnetic_order": "antiferromagnetic", "kind_of_order_is_decided_in_this_method": true, "net_moment_μB_per_formula_unit": 0.0, "site_moments_μB": {"U": [2.22, -2.22], "Pd": 0.0, "Sb": 0.0}, "with_spin_orbit": {"sizes_of_spin_moments_μB": {"U": 2.03}}, "without_it_on_the_same_k_points": {"sizes_of_spin_moments_μB": {"U": 2.22}}}, "ground_state": {"method": "r²SCAN", "program": "dft", "energy_above_hull_meV_per_atom": 0}, "notes_on_the_results": {"notes": ["By their coarse meshes of k-points, the list's energies can be several meV off.", "Spins are opposed in half of the U–U pairs at 4.58 Å and in 2/3 at 5.47 Å.", "This is the lowest state found from nine collinear starts. The list's distances and energies, per U, are from rougher runs with fewer k-points, on the structure to which parallel spins first relaxed. The order that ends lowest has half at 4.57 Å, 2/3 at 5.46 Å and 1/3 at 6.68 Å opposed. With the two compared states relaxed and with the full k-points, this state lies 18.2 meV per U below parallel spins. The list leaves out further states, from −19.1 up.", "Parallel spins gain 8.2 meV per U by a distortion that changes the crystal's symmetry, to which an opposed order led, and the comparison allows for that. Much of that gain may come from another filling of the f orbitals, and not from the atoms' moves.", "In its magnetic order, a distortion shifts atoms by up to 0.04 Å, which is averaged out in the structure that is given.", "Without spin–orbit coupling, a narrow gap in r²SCAN of a compound of Sb, Te, Hg or Tl can be too wide as well as too narrow."]}}